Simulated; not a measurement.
{"formula": "Mg2Sn", "space_group": "Fm-3m", "property": "relaxed structure and ground state", "method": {"name": "PBEsol", "program": "dft", "in_general": "The crystal is relaxed with density functional theory in a plane-wave PAW code, using PBEsol, a GGA functional, with spin. DFT starts from a learned potential's guess (PET-MAD or PET-OMat) where that lies near the starting structure, and from the starting structure too where the guess goes far. A few collinear magnetic orders are tried wherever a moment survives, and the relaxation keeps the starting symmetry unless such an order lowers it. All this is at 0 K, for perfectly ordered crystals, without zero-point energy, spin–orbit coupling, a Hubbard U or long-range dispersion forces."}, "values": {"volume_Å3_per_atom": 25.59, "density_g_per_cm3": 3.62, "formation_energy_eV_per_atom": -0.207, "band_gap_eV": 0.0, "magnetic_order": "none"}, "structure": {"cell": {"a": 6.746}, "sites": [["Mg", "8c", 0.25, 0.25, 0.25], ["Sn", "4a", 0, 0, 0]], "relaxed_in": "PBEsol", "starting_structure": "a measured one from the Crystallography Open Database", "before_relaxation": {"space_group": "Fm-3m", "cell": {"a": 6.759}, "sites": [["Mg", "8c", 0.25, 0.25, 0.25], ["Sn", "4a", 0, 0, 0]]}}, "measured": ["Measured at an unlisted temperature: a = 6.759 Å (Brauer and Tiesler, Zeitschrift für anorganische und allgemeine Chemie 262, 319, 1950; COD 1537878). The relaxed volume is 0.6% smaller."], "notes_on_the_results": {"notes": ["Relaxed Mg₂Sn: space group Fm-3m, 3 atoms in the primitive cell, 25.59 Å³ per atom, 3.62 g/cm³", "Neighbours: Mg has 4 Sn at 2.92 Å and 6 Mg at 3.37 Å. Sn has 8 Mg at 2.92 Å [cube].", "Formation energy: −0.207 eV per atom, from hcp Mg (space group P6_3/mmc) and white Sn (space group I4_1/amd; PBEsol puts this form 26 meV per atom lower than grey Sn).", "Magnetism: no moments survive from a start with parallel spins.", "Band gap (PBEsol): none, as the valence and conduction bands overlap, by at least 0.12 eV. The density of states at the Fermi level, averaged over about 0.1 eV, is 0.07 per eV per atom."]}, "run_times": {"this_calculation": ["PBEsol single point, 3 runs (3 atoms): from 1 s (5×5×5 k-mesh, spin-polarised) to 3 s (432 k-points, spin-polarised, light settings) on 4 vCPUs (AMD EPYC), summing to 6 s.", "PBEsol relaxation, 2 runs (3 atoms, 3 steps): 2 s (8×8×8 k-mesh) and 11 s (14×14×14 k-mesh) on 4 vCPUs (AMD EPYC).", "PBEsol single point with band energies, 3 runs (3 atoms, 8×8×8 k-mesh): from 2 s (bands at 18 k-points) to 5 s (bands at 298 k-points) on 4 vCPUs (AMD EPYC), summing to 10 s.", "Together these used 1.9 vCPU-minutes."]}}